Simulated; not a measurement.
{"title": "First ligand exchange, on Si(100)-(2×1), with one NH₂ and one H on each dimer, and every NH₂ on the same side of the row: SiMe₃(NMe₂) binds at N–H and loses NMe₂ as HNMe₂", "sort": "first ligand exchange", "process": "Steps of this sort occur in an inhibitor's adsorption for area-selective deposition. These molecules and this surface are one of many combinations that were calculated for comparison, and need not be a working process.", "equation": "N–H* + SiMe₃(NMe₂) → N–SiMe₃* + HNMe₂", "notation": "A star marks what is bound to the surface. Me is methyl and NMe₂ is dimethylamido.", "surface": "Si(100)-(2×1), with one NH₂ and one H on each dimer, and every NH₂ on the same side of the row", "molecules": ["SiMe₃(NMe₂), (dimethylamino)trimethylsilane (DMATMS)", "HNMe₂, dimethylamine"], "series": [{"series": "on several surfaces: SiMe₃(NMe₂) binds at X–H and loses NMe₂ as HNMe₂", "what_changes": "the surface", "here": "Si(100)-(2×1), with one NH₂ and one H on each dimer, and every NH₂ on the same side of the row"}, {"series": "on Si(100)-(2×1), with one NH₂ and one H on each dimer, and every NH₂ on the same side of the row: a precursor of Si binds at N–H and loses NMe₂ as HNMe₂", "what_changes": "the rest of the precursor", "here": "SiMe₃(NMe₂)"}], "method": {"slab": "The slab was cut from the bulk crystal, with 7 atomic layers and an H-capped back. The lowest 2 layers and their H are held. The top's arrangement is the lowest in DFT of several that annealing with the learned potential PET-MAD-S proposed. The cell has r²SCAN+rVV10's own lattice constants. For this record DFT relaxed all but the 32 held atoms of the slab's 88 (Si₅₆N₄H₂₈), in a periodic cell of 10.87 by 10.87 Å at 90° (1.18 nm²) that is 30 Å high.", "dft": "Plane-wave PAW DFT in our DFT code, with a cutoff of 510 eV (around which the plane waves fade out), a 2×2 mesh of k-points shifted from Γ by 0.5 and 0.5 of a step, Gaussian smearing of 0.01 eV and a dipole correction. Each gas is one molecule in a box, at the same cutoff. Structures were converged on r²SCAN+rVV10's own forces, to 0.03 eV/Å unless a doubt says otherwise, by our optimiser, in which a learned potential only chooses the next point. Each energy is then a single point with a search for lower electronic states, magnetic ones included. The values in HSE06-D3(BJ), rev-vdW-DF2, RPBE and ωB97M-V are such single points on r²SCAN+rVV10's structures, and not those methods' own minima or saddles. RPBE has no dispersion term, so can put a state that dispersion binds, as it does a large adsorbed molecule, far too high.", "search": "Paths were searched with the potential PET-MAD (PET-MAD-S 1.6, learned from r²SCAN without spin), with D3(BJ) added. From 1 choice of reacting atoms it relaxed 208 poses with the bonds half made, tried to climb from 20 of them to saddles, and drove the bonds from 20 other starts, and found 40 paths, repeats included. A second learned potential made 136 further searches for saddles and relaxed 200 poses of the adsorbed gas. 5 of the lowest paths were then tried in DFT. The record gives one that runs downhill from the gas if there is one, and otherwise the lowest, preferring those without side reactions. Each saddle has a negative curvature in DFT, and was followed down on both sides. A lower path, or another reaction altogether, may exist. Any barrier between the gas and the path's start wasn't searched for in DFT.", "clusters": "A value “on a cluster” is the slab's in ωB97M-V, plus the named method's less ωB97M-V's on C5H20N2Si2, which is cut from each structure around the reacting atoms, with H on its 3 cut bonds. A gas is its own cluster. Those runs are our DFT code's, all-electron and scalar-relativistic, with the functionals in x2c-TZVPPall with added diffuse functions, and with no counterpoise correction. CCSD(T) is on restricted Hartree–Fock orbitals, with a frozen core and frozen natural orbitals, in x2c-TZVPPall, and MP2 adds the step to x2c-QZVPPall with diffuse functions, without extrapolating. Whatever the cluster leaves out, such as most of a molecule's binding by dispersion, stays the hybrid's. As a test of the cut, the change from r²SCAN+rVV10 to ωB97M-V in the barrier differs by 0.01 eV between cluster and slab, or 0% of that value.", "zero_point_terms": "They are harmonic, from the vibrations of 11 atoms at and around the reacting bonds, with all the others held. Each is for r²SCAN+rVV10's own states, and needn't suit a method whose value is between others. None is given for a value whose free molecule isn't wholly among those atoms.", "warnings": "The optimiser's points go through the program's interface for dynamics, which can warn of a trajectory's energy whenever the search jumps to an unrelated structure. A real change of electronic state at a given structure shows against its single point, and is then listed as a doubt."}, "known_errors": ["This sort of step missed our check against measurements. Against 4 measured apparent activation energies, of silanes with silica's OH and of water with Al–CH₃, with zero-point terms added, r²SCAN+rVV10 was off by 0.27 eV on average (31% of their mean size), and too low in 2. On the same structures the error was 0.26 eV (30%) in HSE06-D3(BJ), 0.28 eV (33%) in rev-vdW-DF2, 0.48 eV (56%) in RPBE. Of 5 differences over 0.3 eV between those cases, r²SCAN+rVV10 had the right sign in 3, and was off by 0.45 eV (55%) on average. One reference was measured in supercritical CO₂, and one is our slope through two measured rates. No barrier of a metal precursor, or on a nitride, was checked. As a rough test of energies, one molecule's ligand exchanges in r²SCAN+rVV10 released this share of a whole cycle's measured heat, which includes the film's condensation: 72% for Al₂O₃.", "In 97 random steps of this kind, searched with one potential, a second search with twice the tries found a path more than 0.1 eV lower, or one with no barrier, in 16, where barriers averaged 0.9 eV. Three slower ones hadn't ended, and neither search can find a mechanism that wasn't among its routes.", "On our structures, mostly of non-metals, VASP's single points repeated 133 of r²SCAN+rVV10's barriers to 0.008 eV on average (1% of their mean size), and 159 reaction energies to 0.012 eV (1%). A finer k-mesh moved such values by under 0.01 eV on average (under 1%), and by 0.17 eV at most.", "Energies are electronic ones, extrapolated to no smearing, with no zero-point, thermal or entropy terms and no spin–orbit coupling. They hold for this slab and coverage, and the slab's size wasn't varied for this case."], "reacting_bonds": {"site_and_mechanism": "at an NH₂ bonded to one Si, with that group's own hydrogen", "bonds_to_form": ["H87–N103", "Si89–N86"], "bonds_to_break": ["N86–H87"], "bonds_free_to_break_or_stay": ["Si89–N103"]}, "outcome": "One saddle was found on the path.", "values": [{"quantity": "barrier", "definition": "The energy of the saddle less that of the path's start.", "eV": {"r²SCAN+rVV10": 1.22, "CCSD(T) on a cluster": 1.27, "HSE06-D3(BJ)": 1.26, "rev-vdW-DF2": 1.19, "RPBE": 1.58, "ωB97M-V": 1.28}, "agreement": "The slab's 4 methods with dispersion span 0.09 eV, or 7% of r²SCAN+rVV10's value.", "zero_point_term_to_add_eV": {"r²SCAN+rVV10": -0.03}}, {"quantity": "saddle's energy from the gas", "definition": "The energy of the saddle less that of the reactants apart. It's negative where the saddle lies below the gas's level.", "eV": {"r²SCAN+rVV10": 0.71, "CCSD(T) on a cluster": 0.73, "HSE06-D3(BJ)": 0.7, "rev-vdW-DF2": 0.7, "RPBE": 1.76, "ωB97M-V": 0.74}, "agreement": "The slab's 4 methods with dispersion agree on the sign, and span 0.04 eV, or 6% of r²SCAN+rVV10's value. RPBE, without dispersion, has the same sign as r²SCAN+rVV10."}, {"quantity": "reverse barrier", "definition": "The energy of the saddle less that of the path's end.", "eV": {"r²SCAN+rVV10": 1.46, "CCSD(T) on a cluster": 1.57, "HSE06-D3(BJ)": 1.57, "rev-vdW-DF2": 1.4, "RPBE": 1.44, "ωB97M-V": 1.57}, "agreement": "The slab's 4 methods with dispersion span 0.17 eV, or 12% of r²SCAN+rVV10's value.", "zero_point_term_to_add_eV": {"r²SCAN+rVV10": -0.07}}, {"quantity": "largest rise", "definition": "Each method's own largest rise from one state to a later one, between the reactants and the products, among the states that it calculated. In r²SCAN+rVV10 it's from the path's start to the saddle.", "eV": {"r²SCAN+rVV10": 1.22, "CCSD(T) on a cluster": 1.27, "HSE06-D3(BJ)": 1.26, "rev-vdW-DF2": 1.19, "RPBE": 1.76, "ωB97M-V": 1.28}, "agreement": "The slab's 4 methods with dispersion span 0.09 eV, or 7% of r²SCAN+rVV10's value.", "zero_point_term_to_add_eV": {"r²SCAN+rVV10": -0.03}}, {"quantity": "adsorption energy", "definition": "The energy of the path's start less that of the reactants apart. It's negative where the gas binds, before it reacts. Only places near the reacting sites were searched.", "eV": {"r²SCAN+rVV10": -0.51, "CCSD(T) on a cluster": -0.54, "HSE06-D3(BJ)": -0.57, "rev-vdW-DF2": -0.49, "RPBE": 0.18, "ωB97M-V": -0.54}, "agreement": "The slab's 4 methods with dispersion agree on the sign, and span 0.08 eV, or 16% of r²SCAN+rVV10's value. RPBE, without dispersion, has the opposite sign to r²SCAN+rVV10."}, {"quantity": "reaction energy", "definition": "The energy of the products apart less that of the reactants apart. It's negative where the step releases energy. The surface after was relaxed from this path's end, and may not be in its lowest form.", "eV": {"r²SCAN+rVV10": -0.35, "CCSD(T) on a cluster": -0.4, "HSE06-D3(BJ)": -0.45, "rev-vdW-DF2": -0.31, "RPBE": 0.16, "ωB97M-V": -0.4}, "agreement": "The slab's 4 methods with dispersion agree on the sign, and span 0.14 eV, or 40% of r²SCAN+rVV10's value. RPBE, without dispersion, has the opposite sign to r²SCAN+rVV10."}, {"quantity": "reaction energy before anything leaves", "definition": "The energy of the path's end less that of the reactants apart.", "eV": {"r²SCAN+rVV10": -0.75, "CCSD(T) on a cluster": -0.84, "HSE06-D3(BJ)": -0.88, "rev-vdW-DF2": -0.7, "RPBE": 0.32, "ωB97M-V": -0.84}, "agreement": "The slab's 4 methods with dispersion agree on the sign, and span 0.18 eV, or 24% of r²SCAN+rVV10's value. RPBE, without dispersion, has the opposite sign to r²SCAN+rVV10."}, {"quantity": "desorption energy of what leaves", "definition": "The energy of the products apart less that of the path's end. It includes the surface's relaxation afterwards, and no barrier to it was searched for.", "eV": {"r²SCAN+rVV10": 0.4, "CCSD(T) on a cluster": 0.44, "HSE06-D3(BJ)": 0.43, "rev-vdW-DF2": 0.39, "RPBE": -0.16, "ωB97M-V": 0.44}, "agreement": "The slab's 4 methods with dispersion agree on the sign, and span 0.05 eV, or 12% of r²SCAN+rVV10's value. RPBE, without dispersion, has the opposite sign to r²SCAN+rVV10."}], "notes": ["Where two minima follow each other on the path, the saddle between them wasn't located. They can differ in conformation or in bonding.", "A separate search over sites and conformers found no product of this equation alone that lies more than 0.05 eV below this path's.", "No rate is given, since the barrier or the vibrations that were calculated don't support one."], "states": {"about": "All of these are r²SCAN+rVV10's, unless a key names another method. An atom's number is its place in the cell, and a bonded neighbour is any atom within about 1.3 times the sum of the covalent radii, which at a saddle can be a mere contact. Energies count from the surface before the step, with any arriving gas far away. An imaginary wavenumber is from DFT's curvature along a direction that the optimiser's model gave, so its size is a lower limit. Stiff vibrations are the harmonic ones above 1300 cm⁻¹, of the atoms around the reacting bonds alone. Bader's charges are left out where their basins were doubtful, and on a slab with covalent bonds between like atoms, where their signs can mislead. Löwdin's are on another scale, and are too positive by the electrons that their orbitals miss, as their mean shows. A slab's gap and edges are those of the whole thin slab at its k-points, surface states and underside included, so they aren't the material's own. Those points omit Γ, so they can overstate even the slab's gap, and serve only to compare states. Where a molecule has no bound empty level, its LUMO is a state of its box. The dipole is the whole cell's, and is positive where its positive end is on top.", "in_order": [{"state": "the surface before the step", "is": "a minimum", "lengths_Å": {"N86–H87": 1.01}, "stiff_vibrations_per_cm": [1576, 3503, 3593], "bonded_neighbours_Å": {"N86": "H88 1.01, H87 1.01, Si56 1.74", "H87": "N86 1.01"}, "loewdin_charges_e": {"N86": -0.86, "H87": 0.33, "mean of all atoms": 0.04}, "gap_eV": {"r²SCAN+rVV10": 1.51, "HSE06-D3(BJ)": 1.96}, "band_edges_from_the_vacuum_eV": {"r²SCAN+rVV10": {"highest_filled": -4.52, "lowest_empty": -3.01}, "HSE06-D3(BJ)": {"highest_filled": -4.82, "lowest_empty": -2.85}}, "dipole_e_Å": 0.43}, {"state": "the arriving gas", "is": "a molecule of SiC₅H₁₅N", "lengths_Å": {"Si89–N103": 1.73}, "bonded_neighbours_Å": {"Si89": "N103 1.73, C94 1.87, C90 1.87, C98 1.88", "N103": "C104 1.45, C102 1.45, Si89 1.73"}, "loewdin_charges_e": {"Si89": 1.33, "N103": -0.48, "mean of all atoms": 0.03}, "homo_lumo_gap_eV": {"r²SCAN+rVV10": 4.76, "HSE06-D3(BJ)": 5.12}}, {"state": "the path's start", "is": "a minimum", "energy_eV": -0.51, "lengths_Å": {"H87–N103": 2.05, "Si89–N86": 3.62, "N86–H87": 1.02, "Si89–N103": 1.75}, "stiff_vibrations_per_cm": [1593, 3284, 3559], "bonded_neighbours_Å": {"N86": "H88 1.01, H87 1.02, Si56 1.73", "H87": "N86 1.02", "Si89": "N103 1.75, C98 1.87, C90 1.87, C94 1.87", "N103": "C104 1.46, C102 1.46, Si89 1.75"}, "loewdin_charges_e": {"N86": -0.86, "H87": 0.31, "Si89": 1.31, "N103": -0.47, "mean of all atoms": 0.04}, "gap_eV": {"r²SCAN+rVV10": 1.49, "HSE06-D3(BJ)": 1.94}, "dipole_e_Å": 0.58}, {"state": "the saddle", "is": "a saddle", "energy_eV": 0.71, "lengths_Å": {"H87–N103": 1.08, "Si89–N86": 2.42, "N86–H87": 1.64, "Si89–N103": 1.89}, "angles_deg": {"N86–H87–N103": 134, "Si89–N103–H87": 92, "H87–N86–Si89": 63, "N103–Si89–N86": 70}, "imaginary_wavenumber_per_cm": 162, "stiff_vibrations_per_cm": [1581, 2489, 3456], "bonded_neighbours_Å": {"N86": "H88 1.02, Si56 1.71", "H87": "N103 1.08", "Si89": "C98 1.87, C90 1.87, C94 1.91, N103 1.89", "N103": "H87 1.08, C104 1.47, C102 1.47, Si89 1.89"}, "loewdin_charges_e": {"N86": -0.97, "H87": 0.32, "Si89": 1.27, "N103": -0.31, "mean of all atoms": 0.04}, "gap_eV": {"r²SCAN+rVV10": 1.4, "HSE06-D3(BJ)": 1.86}, "dipole_e_Å": 0.87}, {"state": "intermediate 1", "is": "a minimum", "energy_eV": 0.43, "lengths_Å": {"H87–N103": 1.03, "Si89–N86": 1.87, "N86–H87": 2.25, "Si89–N103": 2.12}}, {"state": "the path's end", "is": "a minimum", "energy_eV": -0.75, "lengths_Å": {"H87–N103": 1.02, "Si89–N86": 1.74, "N86–H87": 3.13, "Si89–N103": 4.1}, "stiff_vibrations_per_cm": [1467, 3412, 3477], "bonded_neighbours_Å": {"N86": "H88 1.02, Si56 1.73, Si89 1.74", "H87": "N103 1.02", "Si89": "N86 1.74, C94 1.86, C90 1.87, C98 1.87", "N103": "H87 1.02, C102 1.45, C104 1.45"}, "loewdin_charges_e": {"N86": -0.92, "H87": 0.29, "Si89": 1.33, "N103": -0.39, "mean of all atoms": 0.04}, "gap_eV": {"r²SCAN+rVV10": 1.54, "HSE06-D3(BJ)": 1.98}, "dipole_e_Å": 0.41}, {"state": "the surface after the step", "is": "a minimum", "lengths_Å": {"Si89–N86": 1.73}, "stiff_vibrations_per_cm": [3395], "bonded_neighbours_Å": {"N86": "H88 1.02, Si56 1.73, Si89 1.73", "Si89": "N86 1.73, C94 1.87, C90 1.87, C98 1.88"}, "loewdin_charges_e": {"N86": -0.93, "Si89": 1.33, "mean of all atoms": 0.04}, "gap_eV": {"r²SCAN+rVV10": 1.54, "HSE06-D3(BJ)": 1.98}, "band_edges_from_the_vacuum_eV": {"r²SCAN+rVV10": {"highest_filled": -4.44, "lowest_empty": -2.9}, "HSE06-D3(BJ)": {"highest_filled": -4.73, "lowest_empty": -2.74}}, "dipole_e_Å": 0.5}, {"state": "the leaving gas", "is": "a molecule of C₂H₇N", "lengths_Å": {"H87–N103": 1.01}, "stiff_vibrations_per_cm": [1476, 3515], "bonded_neighbours_Å": {"H87": "N103 1.01", "N103": "H87 1.01, C102 1.45, C104 1.45"}, "loewdin_charges_e": {"H87": 0.31, "N103": -0.41, "mean of all atoms": 0.04}, "homo_lumo_gap_eV": {"r²SCAN+rVV10": 5.15, "HSE06-D3(BJ)": 5.6}}]}, "structures": {"about": "Positions in Å of the reacting groups and the atoms that hold them, with the vacuum along +z. The slab is periodic in its plane, so two bonded atoms may be printed a cell apart. The minima and saddles are r²SCAN+rVV10's.", "the path's start": "Si56 0.53 2.25 14.99; N86 0.26 2.82 16.60; H87 0.20 2.17 17.39; H88 -0.40 3.58 16.71; Si89 1.65 2.15 19.88; C90 1.08 3.93 19.99; H91 0.67 4.27 19.04; H92 0.32 4.08 20.76; H93 1.93 4.57 20.24; C94 2.13 1.55 21.59; H95 2.93 2.15 22.01; H96 2.47 0.51 21.56; H97 1.28 1.60 22.28; C98 3.13 2.04 18.75; H99 3.59 1.05 18.74; H100 3.90 2.75 19.07; H101 2.86 2.30 17.72; C102 0.61 -0.18 18.84; N103 0.35 1.21 19.19; C104 -0.99 1.37 19.74; H105 1.61 -0.29 18.41; H106 -0.12 -0.51 18.09; H107 0.54 -0.86 19.71; H108 -1.21 2.42 19.91; H109 -1.12 0.83 20.69; H110 -1.72 0.97 19.03", "the saddle": "Si56 0.48 2.26 15.08; N86 0.02 2.69 16.66; H87 -0.64 1.57 17.67; H88 -0.64 3.46 16.61; Si89 0.82 2.66 18.94; C90 0.05 4.37 18.97; H91 0.34 4.96 18.10; H92 -1.04 4.31 18.94; H93 0.32 4.90 19.88; C94 1.11 2.35 20.80; H95 1.90 3.02 21.15; H96 1.43 1.33 21.04; H97 0.23 2.57 21.42; C98 2.55 2.40 18.28; H99 2.93 1.42 18.57; H100 3.20 3.14 18.77; H101 2.65 2.51 17.21; C102 0.23 -0.09 18.57; N103 -0.40 1.23 18.67; C104 -1.57 1.21 19.56; H105 1.00 -0.06 17.80; H106 -0.53 -0.82 18.27; H107 0.67 -0.38 19.52; H108 -2.03 2.20 19.60; H109 -1.28 0.91 20.57; H110 -2.30 0.50 19.16", "the path's end": "Si56 0.45 2.18 15.00; N86 -0.20 2.38 16.59; H87 0.53 -0.47 17.65; H88 -0.94 1.70 16.78; Si89 0.37 3.22 18.00; C90 0.09 5.06 17.78; H91 0.41 5.40 16.79; H92 -0.97 5.28 17.87; H93 0.62 5.66 18.53; C94 -0.60 2.60 19.46; H95 -0.36 3.17 20.36; H96 -0.37 1.55 19.65; H97 -1.68 2.70 19.29; C98 2.18 2.80 18.26; H99 2.24 1.76 18.60; H100 2.66 3.43 19.02; H101 2.78 2.87 17.34; C102 1.78 -1.81 18.52; N103 0.73 -0.82 18.58; C104 -0.49 -1.37 19.16; H105 2.65 -1.40 18.01; H106 1.48 -2.74 18.00; H107 2.08 -2.09 19.54; H108 -1.27 -0.61 19.16; H109 -0.30 -1.65 20.20; H110 -0.87 -2.26 18.64"}, "run_times": ["search for the step's paths with the learned potential PET-MAD and D3(BJ) (110 atoms): 1,469 s on 16 vCPUs (AMD EPYC).", "first guesses at the step's saddles with the learned potential PET-MAD and D3(BJ) (110 atoms): 246 s on 16 vCPUs (Intel Xeon).", "searches for saddles and their ends with a learned potential, and not DFT, 3 runs (110 atoms): 15 to 88 s each on one shared H100.", "turning groups about their bonds, with no energies: 2 s on 4 vCPUs (Intel Xeon).", "relaxations with a learned potential, and not DFT, 2 runs (100 to 110 atoms): 14 to 18 s each on one shared H100.", "checks of the proposed structures with the learned potential PET-MAD and D3(BJ), 2 runs (110 atoms): 74 to 137 s each on 8 vCPUs (Intel Xeon).", "r²SCAN+rVV10 relaxation in our DFT code, with the learned potential PET-MAD choosing the steps, 10 runs (88 to 110 atoms): 33 to 89 s each on 16 vCPUs (AMD EPYC, Intel Xeon).", "r²SCAN+rVV10 single point in our DFT code, with a search for lower electronic states, 14 runs (88 to 110 atoms): 70 to 158 s each on 16 vCPUs (AMD EPYC, Intel Xeon).", "r²SCAN+rVV10 relaxation of a molecule in our DFT code, with the learned potential PET-MAD choosing the steps, 3 runs (10 to 22 atoms): 27 to 59 s each on 8 vCPUs (AMD EPYC, Intel Xeon).", "r²SCAN+rVV10 single point of a molecule in our DFT code, with a search for lower electronic states, 3 runs (10 to 22 atoms): 24 to 40 s each on 8 vCPUs (AMD EPYC, Intel Xeon).", "r²SCAN+rVV10 search for saddles and their ends in our DFT code, with the learned potential PET-MAD choosing the steps, 2 runs (110 atoms): 208 to 1,399 s each on 16 vCPUs (AMD EPYC, Intel Xeon).", "search for the lowest product with the learned potential PET-MAD and D3(BJ) (110 atoms): 430 s on 16 vCPUs (AMD EPYC).", "rev-vdW-DF2 single point of a molecule in our DFT code, with a search for lower electronic states, 2 runs (10 to 22 atoms): 20 to 29 s each on 8 vCPUs (AMD EPYC, Intel Xeon).", "RPBE single point of a molecule in our DFT code, with a search for lower electronic states, 2 runs (10 to 22 atoms): 12 to 19 s each on 8 vCPUs (AMD EPYC, Intel Xeon).", "HSE06-D3(BJ) single point of a molecule in our DFT code, with a search for lower electronic states (22 atoms): 12 s on one H200.", "ωB97M-V single point of a molecule in our DFT code, with a search for lower electronic states (22 atoms): 13 s on one H200.", "HSE06-D3(BJ) single point of a molecule in our DFT code, with a search for lower electronic states (10 atoms): 38 s on 8 vCPUs (Intel Xeon).", "ωB97M-V single point of a molecule in our DFT code, with a search for lower electronic states (10 atoms): 86 s on 8 vCPUs (AMD EPYC).", "rev-vdW-DF2 single point in our DFT code, with a search for lower electronic states (88 atoms): 64 s on 16 vCPUs (Intel Xeon).", "RPBE single point in our DFT code, with a search for lower electronic states (88 atoms): 37 s on 16 vCPUs (AMD EPYC).", "HSE06-D3(BJ) single point in our DFT code, with a search for lower electronic states (88 atoms): 18 s on one H200.", "ωB97M-V single point in our DFT code, with a search for lower electronic states (88 atoms): 33 s on one H200.", "rev-vdW-DF2 single points on 4 structures in our DFT code, with a search for lower electronic states (110 atoms): 198 s on 16 vCPUs (AMD EPYC).", "RPBE single points on 4 structures in our DFT code, with a search for lower electronic states (110 atoms): 208 s on 16 vCPUs (AMD EPYC).", "HSE06-D3(BJ) single points on 4 structures in our DFT code, with a search for lower electronic states (110 atoms): 56 s on one H200.", "ωB97M-V single points on 4 structures in our DFT code, with a search for lower electronic states (110 atoms): 150 s on one H200.", "r²SCAN+rVV10 force constants by finite differences in our DFT code, 5 runs (88 to 110 atoms): 227 to 1,333 s each on 16 vCPUs (AMD EPYC, Intel Xeon).", "r²SCAN+rVV10 force constants by finite differences in our DFT code, 2 runs (10 to 22 atoms): 113 to 260 s each on 8 vCPUs (AMD EPYC).", "single points of a molecule or a capped cluster in HSE06-D3(BJ), ωB97M-V, r²SCAN+rVV10, in a triple-zeta basis, in our DFT code, 7 runs (7 to 29 atoms): 7 to 30 s each on 8 vCPUs (AMD EPYC, Intel Xeon).", "CCSD(T) of a molecule or a capped cluster in a triple-zeta basis, with MP2 in a quadruple-zeta one, in our DFT code, 2 runs (7 to 10 atoms): 9 to 19 s each on 8 vCPUs (AMD EPYC).", "CCSD(T) of a molecule or a capped cluster in a triple-zeta basis, with MP2 in a quadruple-zeta one, in our DFT code, 5 runs (19 to 29 atoms): 48 to 346 s each on 16 vCPUs (AMD EPYC, Intel Xeon)."]}